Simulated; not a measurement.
{"formula": "K2PdU3O12", "space_group": "R-3m", "property": "electric field gradients and quadrupole couplings", "method": {"name": "r²SCAN", "program": "dft", "known_error": "In our tests on 74 crystals, 83 quadrupole couplings of various elements lay typically 10% from the measured ones, and within 25% four times in five, though small ones can be far off."}, "notes": ["The gradients are for atoms at rest. Vzz is the tensor's principal value of largest size. A coupling is the size of eQVzz/h, for the isotope's tabulated quadrupole moment Q (Stone, IAEA, INDC(NDS)-0833, 2021). A site's number counts its element's sites in the structure's order. The gradients are calculated with harder PAW data than usual, which can change the gradients at elements other than U by about a tenth.", "Spin–orbit coupling is left out, which can move the gradients at and beside U. In our tests it moved some heavy elements' by next to nothing, and Bi's in Bi₂Se₃ by over half.", "The remaining notes are on the crystal's structure and ground state.", "Where empty 5f levels set the gap, that in r²SCAN can be far narrower than a hybrid functional's, and we haven't tested it against measurement.", "With spin–orbit coupling a gap in r²SCAN is usually too narrow, so it needn't be nearer the real one than the gap without."], "values": {"sites": {"K": {"Vzz_1e21_V_per_m2": -0.199, "asymmetry": 0.0, "isotope": "39K", "quadrupole_coupling_size_MHz": 0.29, "highest_NQR_line_MHz": 0.145}, "Pd": {"Vzz_1e21_V_per_m2": null}, "U": {"Vzz_1e21_V_per_m2": 16.5, "asymmetry": 0.18, "Vzz_axis": "towards a neighbouring O"}, "O1": {"Vzz_1e21_V_per_m2": 10.3, "asymmetry": 0.15, "isotope": "17O", "quadrupole_coupling_size_MHz": 6.4, "highest_NQR_line_MHz": 1.91}, "O2": {"Vzz_1e21_V_per_m2": 2.23, "asymmetry": 0.58, "isotope": "17O", "quadrupole_coupling_size_MHz": 1.38, "highest_NQR_line_MHz": 0.391}}}, "structure": {"cell": {"a": 7.864, "c": 17.838}, "sites": [["K", "6c", 0, 0, 0.3457], ["Pd", "3a", 0, 0, 0], ["U", "9d", 0.5, 0, 0.5], ["O", "18h", 0.1209, 0.8791, 0.9391], ["O", "18h", 0.1243, 0.8757, 0.1981]], "relaxed_in": "r²SCAN", "starting_structure": "a calculated one from the Alexandria database"}, "ground_state": {"method": "r²SCAN", "program": "dft", "energy_above_hull_meV_per_atom": 79, "magnetic_order": "none"}, "notes_on_the_results": {"notes": ["In 10²¹ V/m², Vzz comes out as −0.3 (asymmetry 0.00) at Pd. That isn't given as a value, since it's what is left of large parts that cancel, on which our codes have disagreed."]}, "run_times": {"this_property": ["r²SCAN single point with electric field gradients (18 atoms, 5×5×5 k-mesh, 800 eV cutoff): 2.4 min on 4 vCPUs (Intel Xeon)."]}}